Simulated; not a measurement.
{"formula": "MgScNpO6", "space_group": "P-31c", "property": "Bader charges", "method": {"name": "r²SCAN, with Bader's analysis of the density", "program": "our DFT code", "known_error": "In our tests on over 100 crystals, our DFT code's and VASP's mean charges of an element differed by 0.01 e in the median, and by about 0.3 e at most, in perchlorates, where our DFT code's match a calculation with all the electrons."}, "notes": ["A Bader charge is not an oxidation state: in a salt it's usually smaller, and in an alloy it also counts how the atoms share the space.", "Our own script averages the atoms' charges, and gives any maximum of the density on a bond between two like atoms of a non-metal or metalloid to those atoms.", "The values leave out spin–orbit coupling.", "The remaining notes are on the crystal's structure and ground state.", "Where empty 5f levels set the gap, that in r²SCAN can be far narrower than a hybrid functional's, and we haven't tested it against measurement.", "With spin–orbit coupling a gap in r²SCAN is usually too narrow, so it needn't be nearer the real one than the gap without."], "values": {"mean_charges_e": {"Mg": 1.76, "Sc": 2.18, "Np": 2.92, "O": -1.14}, "mean_basin_volumes_Å3": {"Mg": 4.6, "Sc": 8.8, "Np": 13.0, "O": 13.8}}, "structure": {"cell": {"a": 5.262, "c": 9.084}, "sites": [["Mg", "2c", "1/3", "2/3", 0.25], ["Sc", "2b", 0, 0, 0], ["Np", "2d", "2/3", "1/3", 0.25], ["O", "12i", 0.0099, 0.3432, 0.6319]], "relaxed_in": "r²SCAN", "starting_structure": "a calculated one from the Alexandria database"}, "ground_state": {"method": "r²SCAN", "program": "our DFT code", "energy_above_hull_meV_per_atom": 100, "magnetic_order": "none"}, "run_times": {"this_property": ["Our DFT code, r²SCAN single point with Bader charges (18 atoms, 196 k-points): 24 s on 4 vCPUs (Intel Xeon)."]}}